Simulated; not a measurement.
{"formula": "DyPtSi", "space_group": "Pnma", "property": "electron–phonon coupling and superconductivity", "method": {"name": "Harmonic phonons and their coupling to the electrons by linear response in r²SCAN, without spin–orbit coupling, and then the isotropic Eliashberg equations, with an assumed μ* of 0.13, the conventional value (arXiv:cond-mat/9604124), which we take at the phonons' root mean square energy", "program": "our DFT code", "known_error": "In our tests on 39 superconductors it gave 0.3 to 5.5 times the measured transition temperature, and typically 1.3 times, on 20 its λ was typically 1.5 times the value inferred from experiment, and a few metals that hardly superconduct, or don't, got transitions of up to 12 K, but no crystal in those tests has 4f moments."}, "notes": ["The mesh of phonons stands for a supercell 11 Å wide. The electrons' smearing of 0.4 eV, with which the phonons were calculated, can hide a weak charge-density wave. For the sums over the Fermi surface, the phonons and their coupling were interpolated onto a much denser mesh.", "With an eighth of the points on the mesh for the Fermi surface, λ comes out within 1%, and the transition within 0.1 K. The full mesh's density of states is within 3% of the converged one. The phonons' own mesh wasn't refined. At q = (0, 0, 0.5), q = (0, 0.5, 0.5), q = (0.5, 0, 0.5) and q = (0.5, 0.5, 0.5) in the reciprocal axes of the cell that is given, where a distortion would double the primitive cell, the phonons are merely interpolated, so an instability there could be missed.", "The 4f moments of Dy, which would break the pairs and could remove any transition, are left out. Spin–orbit coupling is left out, which may matter with Pt.", "Our own script gets the gap at 0 K, which is Δ and not 2Δ, from the isotropic transition by Mitrović's fit, the coherence length from that gap, and the penetration depth from λ and the plasma energy, as means over directions for a crystal without defects.", "The remaining notes are on the crystal's structure and ground state.", "A real form can lie above another if it is made at high pressure or temperature. DFT can also misrank two forms, as r²SCAN puts rutile above anatase, and hcp Co above bcc.", "Dy is calculated as trivalent, with its 4f electrons held in the core, so their moment and levels are left out. Its PAW file is pslibrary's, regenerated with an added f projector that was set by agreement with VASP.", "The ground state's values with spin–orbit coupling are our DFT code's without it, plus the changes that VASP finds in r²SCAN, since our DFT code can't add it with our PAW files that hold 4f electrons in the core."], "values": {"electron_phonon_coupling_lambda": 0.52, "lambda_by_the_element_that_moves": {"Dy": 0.19, "Pt": 0.23, "Si": 0.1}, "three_lowest_branches_share_of_lambda_percent": 18, "most_strongly_coupled_share_of_the_zone_that_gives_half_of_lambda_percent": 47, "superconducting_temperature_without_4f_moments_K": 1.1, "superconducting_temperature_at_other_mu_star_without_4f_moments_K": {"0.10": 1.9, "0.16": 0.62}, "superconducting_temperature_anisotropic_without_4f_moments_K": 1.3, "superconducting_temperature_by_mcmillans_formula_without_4f_moments_K": 1.3, "superconducting_temperature_by_allen_and_dynes_formula_without_4f_moments_K": 1.3, "superconducting_gap_without_4f_moments_meV": 0.17, "gap_spread_without_4f_moments_percent": 53, "london_penetration_depth_without_4f_moments_nm": 58, "coherence_length_without_4f_moments_nm": 440, "sommerfeld_coefficient_with_phonon_enhancement_mJ_per_K2_per_mol_of_formula_units": 4.4, "states_of_both_spins_at_fermi_level_per_eV_per_atom": 0.41, "plasma_energy_eV": 4.2, "root_mean_square_fermi_speed_1e6_m_per_s": 0.55, "coupling_weighted_logarithmic_mean_phonon_energy_meV": 13, "coupling_weighted_root_mean_square_phonon_energy_meV": 17, "lambda_times_mean_square_phonon_energy_meV2": 150, "phonon_energy_below_which_half_of_lambda_lies_meV": 12, "highest_phonon_energy_meV": 42}, "structure": {"cell": {"a": 7, "b": 4.27, "c": 7.426}, "sites": [["Dy", "4c", -0.0039, 0.25, 0.2011], ["Pt", "4c", 0.1998, 0.25, 0.585], ["Si", "4c", 0.3136, 0.25, 0.9122]], "relaxed_in": "r²SCAN", "starting_structure": "a measured one from the Crystallography Open Database"}, "ground_state": {"method": "r²SCAN", "program": "our DFT code", "energy_above_hull_meV_per_atom": 9, "magnetic_order_without_4f_moments": "none"}, "notes_on_the_results": {"notes": ["The anisotropic transition temperature is from equations that let the gap vary over the Fermi surface, and follow the density of states away from the Fermi level. At a quarter of that temperature, the middle 90% of the states at the Fermi level have gaps of 0.14 to 0.23 meV, a spread of 53% of their mean.", "The remaining notes are on the crystal's structure and ground state.", "The crystal lies 9 meV per atom above another structure of this formula, one from Alexandria in space group Imm2."]}, "run_times": {"this_property": ["Our DFT code, r²SCAN single point (12 atoms, 54 k-points): 18 s on 4 vCPUs (Intel Xeon).", "Our DFT code, r²SCAN single point (12 atoms, 400 k-points): 6 s on 16 vCPUs (AMD EPYC).", "Our DFT code, r²SCAN relaxation (12 atoms, 168 k-points, 4 steps): 8 s on 16 vCPUs (Intel Xeon).", "Our DFT code, r²SCAN DFPT electron–phonon coupling with its ground state, Boltzmann resistivity and Eliashberg equations (12 atoms, 216 k-points, 8-point q-mesh, 4,096-point fine k- and q-mesh): 68 min on 60 vCPUs (Intel Xeon).", "Together these used 68 vCPU-hours."]}}